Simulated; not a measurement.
{"formula": "Pd4AgAu5", "space_group": "P4/mmm", "property": "orbital make-up of the electronic states", "method": {"name": "r²SCAN, with Löwdin's projections of the states", "program": "our DFT code", "known_error": "In our tests on 61 crystals, our DFT code and VASP agreed within 0.05 eV on a centre and 1 point on a share nine times in ten, but another choice of orbitals often changes a share by 10 to 60% of itself, and typically moves a centre by 0.1 eV, or by 0.3 for an early metal's d and 0.7 for a metal's p."}, "notes": ["Our DFT code projects the states on free atoms' orbitals, made orthogonal by Löwdin's method, and our own script averages over energy, so counts and shares are approximate.", "A shell's centre is the mean energy of the middle 80% of its filled states, over all its element's atoms, and its marks are the means around their 10% and 90% points. Its count includes its share of the bonds, so a formally empty shell has one too.", "Energies are from the Fermi level, and states are counted down to −12 eV. A shell may have gaps between its marks, so its centre is a mean and needn't be a level. Weight in a distant band can pull a mark far out, and the centre too.", "Densities of states are of both spins, and are converged to about 5%, except beside narrow peaks and in dips. Those at the Fermi level are averaged over about 0.1 eV, so beside a steep edge they take in its tail.", "The rest of the states lies in shells that aren't named, such as most elements' outer s, or in no orbital, as between the atoms. Most metals' empty p shells aren't projected on, so their neighbours' counts and shares take in part of that weight.", "These states are calculated without spin–orbit coupling, which would split Au 5d."], "values": {"filled_shells": {"Pd 4d": {"electrons_per_atom": 9.4, "centre_eV": -2.03, "lower_mark_eV": -4.8, "upper_mark_eV": -0.6}, "Ag 4d": {"electrons_per_atom": 9.8, "centre_eV": -4.46, "lower_mark_eV": -5.9, "upper_mark_eV": -2.8}, "Au 5d": {"electrons_per_atom": 9.8, "centre_eV": -3.79, "lower_mark_eV": -5.4, "upper_mark_eV": -1.4}}, "states_at_the_fermi_level_per_eV_per_atom": 0.32, "mean_states_per_eV_per_atom_in_ranges_from_the_fermi_level": {"−1.5 to 0 eV": 1.53, "−0.3 to 0 eV": 0.6, "0 to 0.3 eV": 0.25, "0 to 1.5 eV": 0.26}, "shares_at_the_fermi_level_percent": {"Pd 4d": 50, "Au 5d": 23, "Ag 4d": 1, "the rest": 26}, "states_at_the_fermi_level_per_eV_per_atom_of_its_element": {"Pd 4d": 0.4, "Ag 4d": 0.036, "Au 5d": 0.15}}, "structure": {"cell": {"a": 3.227, "c": 15.883}, "sites": [["Pd", "2g", 0, 0, 0.2036], ["Pd", "2g", 0, 0, 0.4013], ["Ag", "1a", 0, 0, 0], ["Au", "1d", 0.5, 0.5, 0.5], ["Au", "2h", 0.5, 0.5, 0.1053], ["Au", "2h", 0.5, 0.5, 0.3029]], "relaxed_in": "r²SCAN", "starting_structure": "a calculated one from the Alexandria database"}, "ground_state": {"method": "r²SCAN", "program": "our DFT code", "energy_above_hull_meV_per_atom": 31, "magnetic_order": "none"}, "notes_on_the_results": {"notes": ["Within 1.5 eV of the Fermi level the density of states, per eV and atom and averaged over about 0.1 eV, is highest (2.62) at the lower end of that range. Within 1.5 eV of the Fermi level it is lowest (0.23) at +0.30 eV."]}, "run_times": {"this_property": ["Our DFT code, r²SCAN single point with density of states (10 atoms, 363 k-points, 2,000-point k-mesh for the density of states): 21 s on 16 vCPUs (AMD EPYC)."]}}